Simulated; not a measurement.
{"formula": "Ba2AlCrTe5", "space_group": "Cmc2_1", "property": "Bader charges", "method": {"name": "r²SCAN+rVV10, with Bader's analysis of the density", "program": "our DFT code", "known_error": "In our tests on over 100 crystals, our DFT code's and VASP's mean charges of an element differed by 0.01 e in the median, and by about 0.3 e at most, in perchlorates, where our DFT code's match a calculation with all the electrons."}, "notes": ["Sites are numbered by element in the order of the structure's list, and are given only where an element's atoms differ by 0.05 e or more.", "A Bader charge is not an oxidation state: in a salt it's usually smaller, and in an alloy it also counts how the atoms share the space.", "Our own script averages the atoms' charges, and gives any maximum of the density on a bond between two like atoms of a non-metal or metalloid to those atoms.", "The values leave out spin–orbit coupling.", "The remaining notes are on the crystal's structure and ground state.", "Without a U, the gap in r²SCAN+rVV10 of a compound with moments on an open d shell can be several times too narrow.", "With spin–orbit coupling a gap in r²SCAN+rVV10 is usually too narrow, so it needn't be nearer the real one than the gap without.", "r²SCAN+rVV10 can choose the wrong magnetic order, or give one to a crystal that really has none."], "caution": "The crystal's structure or ground state is in some doubt; see the notes after the results.", "structure": {"cell": {"a": 4.355, "b": 20.108, "c": 13.718}, "sites": [["Ba", "4a", 0, 0.1204, 0], ["Ba", "4a", 0, 0.1308, 0.3752], ["Al", "4a", 0, 0.4325, 0.2508], ["Cr", "4a", 0, 0.2059, 0.6625], ["Te", "4a", 0, 0.0595, 0.6389], ["Te", "4a", 0, 0.2885, 0.0334], ["Te", "4a", 0, 0.3057, 0.3002], ["Te", "4a", 0, 0.3426, 0.6842], ["Te", "4a", 0, 0.4996, 0.4086]], "relaxed_in": "r²SCAN+rVV10", "starting_structure": "a calculated one from the Alexandria database"}, "values": {"mean_charges_e": {"Ba": 1.39, "Al": 1.99, "Cr": 1.07, "Te": -1.17}, "charges_of_unlike_sites_e": {"Te1": -1.25, "Te2": -0.98, "Te3": -1.14, "Te4": -1.11, "Te5": -1.35}, "mean_basin_volumes_Å3": {"Ba": 28.2, "Al": 8.4, "Cr": 13.4, "Te": 44.4}}, "ground_state": {"method": "r²SCAN+rVV10", "program": "our DFT code", "energy_above_hull_meV_per_atom": 55, "magnetic_order": "antiferromagnetic", "kind_of_order_is_decided_in_this_method": false}, "notes_on_the_results": {"notes": ["The remaining notes are on the crystal's structure and ground state.", "The magnetic order is undecided, since the lowest states are too close to rank with confidence.", "The ground state's band edges weren't searched for again with spin–orbit coupling, so its gap with that may be too wide."]}, "run_times": {"this_property": ["Our DFT code, r²SCAN+rVV10 single point with Bader charges (36 atoms, 40 k-points, spin-polarised): 4.9 min on 16 vCPUs (AMD EPYC)."]}}